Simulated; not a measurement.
{"formula": "BaVO3", "space_group": "Cm", "property": "electric field gradients and quadrupole couplings", "method": {"name": "r²SCAN+U (U = 1 eV on V)", "program": "dft", "known_error": "In our tests on 74 crystals, none a known magnet or with a U, 83 quadrupole couplings lay typically 10% from the measured ones, but small ones can be far off, and in four salts with nearly degenerate d orbitals Fe's Mössbauer splittings were mostly 1.6 to 3 times too large."}, "notes": ["The gradients are for atoms at rest. Vzz is the tensor's principal value of largest size. A coupling is the size of eQVzz/h, for the isotope's tabulated quadrupole moment Q (Stone, IAEA, INDC(NDS)-0833, 2021). A site's number counts its element's sites in the structure's order.", "The gradients are those of the magnetic state, whose order, uneven filling of the orbitals or slight distortion can give a site a gradient or an asymmetry that the structure's symmetry forbids. Where it makes a site's atoms differ, the largest is given. An NQR line leaves out the hyperfine field of that order, which would split it.", "The remaining notes are on the crystal's structure and ground state.", "In our tests on oxides, the gap in r²SCAN with a U missed measured ones by 0.5 eV on average, and was about as often too wide as too narrow.", "r²SCAN+U can choose the wrong magnetic order, or give one to a crystal that really has none.", "With a U, an order of the d orbitals can distort a crystal far more than it really does."], "caution": "Some of these results are doubtful; see the notes after them.", "structure": {"cell": {"a": 9.946, "b": 5.745, "c": 7.747, "beta": 115.17}, "sites": [["Ba", "2a", 0, 0, 0], ["Ba", "2a", 0.2133, 0, 0.6454], ["Ba", "2a", 0.4271, 0, 0.2855], ["V", "2a", 0.592, 0, 0.7789], ["V", "2a", 0.7177, 0, 0.1478], ["V", "2a", 0.8348, 0, 0.5066], ["O", "2a", 0.5109, 0, 0.9747], ["O", "2a", 0.708, 0, 0.6518], ["O", "2a", 0.9195, 0, 0.3087], ["O", "4b", 0.1935, 0.2779, 0.3125], ["O", "4b", 0.232, 0.2756, 0.9778], ["O", "4b", 0.4596, 0.2487, 0.6441]], "relaxed_in": "r²SCAN+U (U = 1 eV on V)", "starting_structure": "a guess, made by putting other elements into another crystal's structure, and relaxing or resizing it with learned potentials"}, "values": {"sites": {"Ba1": {"Vzz_1e21_V_per_m2": 3.43, "asymmetry": 0.06, "isotope": "137Ba", "quadrupole_coupling_size_MHz": 19.6, "highest_NQR_line_MHz": 9.78}, "Ba2": {"Vzz_1e21_V_per_m2": 4.48, "asymmetry": 0.24, "isotope": "137Ba", "quadrupole_coupling_size_MHz": 25.6, "highest_NQR_line_MHz": 12.9}, "Ba3": {"Vzz_1e21_V_per_m2": 3.34, "asymmetry": 0.03, "isotope": "137Ba", "quadrupole_coupling_size_MHz": 19.1, "highest_NQR_line_MHz": 9.53}, "V1": {"Vzz_1e21_V_per_m2": 4.16, "asymmetry": 0.22, "Vzz_axis": "towards a neighbouring O", "isotope": "51V", "quadrupole_coupling_size_MHz": 5.23, "highest_NQR_line_MHz": 1.12}, "V2": {"Vzz_1e21_V_per_m2": -4.0, "asymmetry": 0.25, "Vzz_axis": "at 55° to its shortest bond (to O)", "isotope": "51V", "quadrupole_coupling_size_MHz": 5.03, "highest_NQR_line_MHz": 1.07}, "V3": {"Vzz_1e21_V_per_m2": 3.91, "asymmetry": 0.91, "Vzz_axis": "at 49° to its shortest bond (to O)", "isotope": "51V", "quadrupole_coupling_size_MHz": 4.92, "highest_NQR_line_MHz": 0.96}, "O1": {"Vzz_1e21_V_per_m2": -2.84, "asymmetry": 0.54, "isotope": "17O", "quadrupole_coupling_size_MHz": 1.76, "highest_NQR_line_MHz": 0.502}, "O2": {"Vzz_1e21_V_per_m2": 1.85, "asymmetry": 0.03, "isotope": "17O", "quadrupole_coupling_size_MHz": 1.14, "highest_NQR_line_MHz": 0.343}, "O3": {"Vzz_1e21_V_per_m2": -1.65, "asymmetry": 0.87, "isotope": "17O", "quadrupole_coupling_size_MHz": 1.02, "highest_NQR_line_MHz": 0.276}, "O4": {"Vzz_1e21_V_per_m2": -2.04, "asymmetry": 0.45, "isotope": "17O", "quadrupole_coupling_size_MHz": 1.26, "highest_NQR_line_MHz": 0.366}, "O5": {"Vzz_1e21_V_per_m2": -2.51, "asymmetry": 0.56, "isotope": "17O", "quadrupole_coupling_size_MHz": 1.55, "highest_NQR_line_MHz": 0.442}, "O6": {"Vzz_1e21_V_per_m2": 2.87, "asymmetry": 0.11, "isotope": "17O", "quadrupole_coupling_size_MHz": 1.77, "highest_NQR_line_MHz": 0.531}}}, "ground_state": {"method": "r²SCAN+U", "program": "dft", "energy_above_hull_meV_per_atom": 67, "magnetic_order": "ferromagnetic"}, "notes_on_the_results": {"notes": ["By Löwdin's projections, V1's d orbitals hold 3.24 electrons, and dxy + dx²−y² − (dxz + dyz)/2 − dz² is +0.42, with z along the axis of Vzz; V2's d orbitals hold 3.20 electrons, and dxy + dx²−y² − (dxz + dyz)/2 − dz² is −0.14, with z along the axis of Vzz; V3's d orbitals hold 3.30 electrons, and dxy + dx²−y² − (dxz + dyz)/2 − dz² is +0.30, with z along the axis of Vzz. These counts move charge from anions to cations, so they compare only between sites with like neighbours, and to about 0.03 electron. A positive imbalance makes Vzz more positive, but uneven p orbitals, which aren't counted, often outweigh it.", "Where the asymmetry is near 1, Vzz's sign and axis say little.", "The remaining notes are on the crystal's structure and ground state.", "The crystal's relaxation began in space group R-3m with 15 atoms in the primitive cell, and didn't keep that symmetry.", "The lowest calculated mixture of competing phases rests on the fitted energy of V, with which that metal's compounds are usually off by 0.1 eV for each of its atoms, and seldom by over 0.3. Alloys and other metal-rich compounds of V are left out in r²SCAN+U, and one of them might lower the mixture.", "The electrons with a U may settle in several states, and this is the lowest that a search found in this cell."]}, "run_times": {"this_property": ["r²SCAN+U single point with electric field gradients (15 atoms, 192 k-points, spin-polarised): 36 s on 16 vCPUs (AMD EPYC).", "r²SCAN+U single point (15 atoms, 192 k-points, spin-polarised): 38 s on 16 vCPUs (AMD EPYC).", "Together these used 20 vCPU-minutes."]}}